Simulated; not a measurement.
{"formula": "Cs2TaBr5Cl", "space_group": "I4mm", "property": "magnetic ground state among collinear orders", "method": {"name": "r²SCAN+rVV10", "program": "dft", "known_error": "On insulators without a U in our tests, it told rightly whether a magnet has a net moment or is an antiferromagnet in 124 of 135, missed measured ordered moments by 0.4 μB on average, and gave an order to 9 of 22 that really have none. Its competing phases and elements may have used any of our builds. Put on one zero, their energies agreed within 0.13 meV per atom in nine of ten, but about one magnetic run in fifty ended in another state."}, "notes": ["The moments are spins alone, and a site's is that within a sphere whose radius is about 0.4 of its atom's shortest bond. That holds only a third to three quarters of a 4d or 5d ion's spin.", "The values with spin–orbit coupling rest on a further run, with no atom moved and the spins started along c. All the others leave it out.", "Without a U, the gap in r²SCAN+rVV10 of a compound with moments on an open d shell can be several times too narrow.", "The magnetic orders were compared without spin–orbit coupling, which is strong on Ta, and can change which is lowest."], "caution": "Some of these results are doubtful; see the notes after them.", "structure": {"cell": {"a": 7.675, "c": 10.23}, "sites": [["Cs", "4b", 0, 0.5, 0], ["Ta", "2a", 0, 0, 0.2481], ["Br", "2a", 0, 0, 0.4966], ["Br", "8c", 0.2392, 0.2392, 0.25], ["Cl", "2a", 0, 0, 0.0167]], "relaxed_in": "r²SCAN+rVV10", "starting_structure": "a calculated one from the Alexandria database"}, "values": {"magnetic_order": "antiferromagnetic", "kind_of_order_is_decided_in_this_method": true, "net_moment_μB_per_formula_unit": 0.0, "site_moments_μB": {"Ta": [0.53, -0.53]}, "with_spin_orbit": {"sizes_of_spin_moments_μB": {"Ta": 0.51}}, "without_it_on_the_same_k_points": {"sizes_of_spin_moments_μB": {"Ta": 0.53}}, "list_of_orders": [{"order": "the ground state's order (spins opposed in half of the Ta–Ta pairs at 7.46 Å)", "energy_meV_per_magnetic_atom": -6.1}, {"order": "parallel spins", "energy_meV_per_magnetic_atom": 0}, {"order": "spins opposed in all of the Ta–Ta pairs at 7.46 Å", "energy_meV_per_magnetic_atom": 0.3}, {"order": "no moments", "energy_meV_per_magnetic_atom": 331}]}, "ground_state": {"method": "r²SCAN+rVV10", "program": "dft", "energy_above_hull_meV_per_atom": 0}, "notes_on_the_results": {"notes": ["By their coarse meshes of k-points, the list's energies can be several meV off.", "Spins are opposed in half of the Ta–Ta pairs at 7.46 Å and in all at 7.67 Å. The spins form alternating (110) layers, 5.4 Å apart. With its spins parallel, the net moment is 1.00 μB per formula unit, which counts the spin outside the spheres too.", "This is the lowest state found from four collinear starts. The list's distances and energies, per Ta, are from rougher runs with fewer k-points, on the structure relaxed from parallel spins. With the full k-points, and relaxed only where that promised a gain, this state lies 6.1 meV per Ta below parallel spins. Relaxing this order promised next to no gain, so its structure is the one to which the parallel start relaxed. In the list, the state at +331 is a metal."]}}